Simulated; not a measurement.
{"formula": "Ti7VN8", "space_group": "Fm-3m", "property": "Bader charges", "method": {"name": "r²SCAN, with Bader's analysis of the density", "program": "our DFT code", "known_error": "In our tests on over 100 crystals, our DFT code's and VASP's mean charges of an element differed by 0.01 e in the median, and by about 0.3 e at most, in perchlorates, where our DFT code's match a calculation with all the electrons."}, "notes": ["A Bader charge is not an oxidation state: in a salt it's usually smaller, and in an alloy it also counts how the atoms share the space.", "Our own script averages the atoms' charges, and gives any maximum of the density on a bond between two like atoms of a non-metal or metalloid to those atoms.", "Electrons between the atoms, as in an electride, count as an atom's unless the density has a maximum there.", "The remaining notes are on the crystal's structure and ground state.", "r²SCAN can give a metal moments that are too large, or that the real one lacks, and can choose the wrong order."], "values": {"mean_charges_e": {"Ti": 1.85, "V": 1.57, "N": -1.82}, "mean_basin_volumes_Å3": {"Ti": 7.6, "V": 8.2, "N": 11.2}}, "structure": {"cell": {"a": 8.452}, "sites": [["Ti", "4a", 0, 0, 0], ["Ti", "24d", 0, 0.25, 0.25], ["V", "4b", 0.5, 0.5, 0.5], ["N", "8c", 0.25, 0.25, 0.25], ["N", "24e", 0.249, 0, 0]], "relaxed_in": "r²SCAN", "starting_structure": "an ordered model of a disordered alloy, made by putting other elements into a structure from the Materials Project or the Crystallography Open Database and relaxing it with the learned potential PET-OMat"}, "ground_state": {"method": "r²SCAN", "program": "our DFT code", "energy_above_hull_meV_per_atom": 5, "magnetic_order": "ferrimagnetic"}, "run_times": {"this_property": ["Our DFT code, r²SCAN single point with Bader charges (16 atoms, 11×11×11 k-mesh, spin-polarised): 22 s on 16 vCPUs (Intel Xeon)."]}}